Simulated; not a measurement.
{"formula": "V5Ge3", "space_group": "P6_3/mcm", "property": "phonon-limited electrical resistivity", "method": {"name": "An attempt at harmonic phonons and their coupling to each spin's electrons by linear response in PBEsol, without spin–orbit coupling", "program": "dft", "known_error": "It leaves out magnons and disorder of the spins, and in our tests it gave 0.24 to 0.79 times the measured resistivities of seven magnets that are ordered at 300 K, and Fe's current a polarisation of 21%, against 77% measured in a film (arXiv:2412.20531)."}, "notes": ["It's in PBEsol since we don't run r²SCAN's linear response on magnets.", "The remaining notes are on the crystal's structure and ground state.", "A real form can lie above another if it is made at high pressure or temperature. DFT can also misrank two forms, as r²SCAN puts rutile above anatase, and hcp Co above bcc.", "r²SCAN can give a metal moments that are too large, or that the real one lacks, and can choose the wrong order."], "caution": "The crystal's structure or ground state is in some doubt; see the notes after the results.", "values": {"resistivity_300K_microohm_cm": null}, "structure": {"cell": {"a": 7.296, "c": 4.973}, "sites": [["V", "4d", "1/3", "2/3", 0], ["V", "6g", 0.2503, 0, 0.25], ["Ge", "6g", 0.6103, 0, 0.25]], "relaxed_in": "r²SCAN", "starting_structure": "a calculated one from the Materials Project"}, "ground_state": {"method": "r²SCAN", "program": "dft", "energy_above_hull_meV_per_atom": 39, "magnetic_order": "ferrimagnetic"}, "notes_on_the_results": {"notes": ["No value is given. PBEsol loses its moments, so the response would be of another state than the ground state's. Either state may be the real one.", "The remaining notes are on the crystal's structure and ground state.", "The crystal lies 39 meV per atom above another structure of this formula, one from the Materials Project in space group I4/mcm.", "A non-collinear magnetic order, of which none was calculated, is likely to be lower.", "In its magnetic order, a distortion strains the crystal by up to 0.6% and shifts atoms by up to 0.03 Å, which is averaged out in the structure that is given."]}, "run_times": {"this_property": ["PBEsol single point (16 atoms, 45 k-points, spin-polarised): 21 s on 4 vCPUs (AMD EPYC).", "PBEsol single point, 2 runs (16 atoms, 384 k-points): 15 s and 29 s (spin-polarised) on 16 vCPUs (AMD EPYC).", "PBEsol relaxation (16 atoms, 150 k-points, spin-polarised, 14 steps): 62 s on 16 vCPUs (AMD EPYC).", "Together these used 30 vCPU-minutes."]}}